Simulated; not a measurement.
{"fragment": "Ir(acac)(CO)2", "formula": "IrC7H7O4", "abbreviations": {"acac": "acetylacetonate, C5H7O2"}, "face": "Ir(111)", "about": "Part of a network of reactions for the thermal atomic layer deposition of Ir on itself. The slab was cut from the crystal at rev-vdW-DF2's lattice (a = 3.859 Å), and is 11.1 Å thick, with its lowest 67% of atoms held. In rev-vdW-DF2's tests of this slab with Cl, CO and an adatom, a finer k-mesh than the energies' moved an energy of adsorption by up to 0.02 eV (1.0%), a wider cell (where the site was the same) by 0.05 eV (2.3%), and more held layers by 0.06 eV (2.9%), where the percentages are of those energies' mean size.", "method": "Plane-wave PAW DFT. rev-vdW-DF2 made the structures and vibrations, from starts that learned potentials proposed, and r²SCAN+rVV10, optB88-vdW and RPBE are single points on those structures. optB88-vdW is close kin to rev-vdW-DF2, so their agreement shows little, and RPBE has no dispersion, so it binds large fragments too weakly. A star marks what is adsorbed. Each fragment is alone in its cell on a clean face, where a film that grows is crowded and rough. Energies are electronic, with no zero-point energy unless they say so. The slab is Ir150, with its lowest 100 atoms held, in a cell of 1.61 nm² by 30 Å, with a dipole correction. Its k-mesh is 2×2 shifted for structures and 3×3 shifted for energies, which are extrapolated from a Gaussian smearing of 0.2 eV. Each energy had a search for lower electronic states. rev-vdW-DF2's also tested for a magnet, and the other methods have spin only where it found one. Free molecules and solids were relaxed in rev-vdW-DF2 too, in cells and meshes of their own, and each method has one cutoff for them and the slab. Atoms count as bonded within 1.22 times the sum of their covalent radii plus 0.1 Å, and hollows of different stacking aren't told apart. Wavenumbers are with the slab held still, so by the reduced mass the stretch of a bond to one of its atoms is too low, by up to about half where that atom is much the lighter.", "search": "The learned potential PET-MAD relaxed 112 starts, which were made by bringing the free molecule down onto the face, and as that could put its centre on the slab, 72 more that were docked. It then tried 96 changes to the lowest. Another learned potential relaxed 144 more starts. DFT relaxed 4 of the proposed structures.", "known_errors": ["Against 9 binding energies of H, O and small molecules on Ru, Rh and Ir, derived from measurements, the mean absolute error was 0.33 eV (29% of the mean size) in rev-vdW-DF2, 0.49 (43%) in r²SCAN+rVV10, 0.33 (29%) in optB88-vdW and 0.29 (25%) in RPBE. In rev-vdW-DF2, all of them were too strong. RPBE's error is mostly that of NH₃ and two alkanes, which it binds too weakly or not at all. In rev-vdW-DF2, 7 differences between them of over 0.2 eV (0.61 on average) were 25% off, and 100% had the right sign. So rev-vdW-DF2 missed our pass mark (0.2 eV and 25%, with differences under 50% off and 85% right in sign). Trends between faces are barely tested. No measured case had a halogen, a precursor or a large ligand, or was on Mo or a compound.", "In all 26 whole reactions that were checked against tabulated enthalpies (of metal halides, carbonyls and RuO₄), all four methods put the way from the gaseous precursor to the film too far uphill, by a mean 1.6 to 1.9 eV a molecule (47% to 57% of the mean size). Their spread doesn't show this error, and how it's shared among the steps is unknown.", "A random 75 early fragments were searched again, about three times as hard and from another seed. In rev-vdW-DF2 that found a state over 0.1 eV lower (3% of a mean formation energy) in 6 of them, by at most 0.8 eV. The larger ones among them had had about 50 to 65 starts on PET-MAD, where later ones have 112."], "adsorption_energy_eV": {"reaction": "Ir(acac)(CO)2(g) → Ir(acac)(CO)2*", "rev-vdW-DF2": -2.99, "r²SCAN+rVV10": -3.57, "optB88-vdW": -3.0, "RPBE": -0.96, "range": "2.61 eV, 99% of their mean size (0.58 eV without RPBE)", "signs": "agree"}, "formation_energy_eV": {"reaction": "Ir(solid) + 7 CH4(g) + 4 H2O(g) → Ir(acac)(CO)2* + 14.5 H2(g)", "rev-vdW-DF2": 6.75, "r²SCAN+rVV10": 7.44, "optB88-vdW": 6.32, "RPBE": 9.41, "range": "3.09 eV, 41% of their mean size (1.12 eV without RPBE)", "signs": "agree"}, "desorption": {"about": "Whole, by detailed balance with an ideal gas, assuming that every collision sticks with no barrier, on 15 sites a nm². It may react sooner. The adsorbate's atoms vibrate harmonically on a rigid slab, with imaginary modes and those under 50 cm⁻¹ raised to that, which understates the entropy of what is loosely bound.", "°C": [200, 300, 400], "rev-vdW-DF2_zero_point_change_on_adsorbing_eV": -0.03, "free_energy_of_adsorption_at_10_Pa_eV": {"rev-vdW-DF2": [-1.55, -1.25, -0.96], "r²SCAN+rVV10": [-2.13, -1.83, -1.54], "optB88-vdW": [-1.56, -1.26, -0.97], "RPBE": [0.47, 0.77, 1.06]}, "log10_rate_constant_per_s": {"rev-vdW-DF2": [-12.9, -7.4, -3.6], "r²SCAN+rVV10": [-19.0, -12.5, -7.9], "optB88-vdW": [-13.0, -7.5, -3.7], "RPBE": [8.7, 10.4, 11.5], "range": [27.7, 22.9, 19.4], "range_without_RPBE": [6.1, 5.1, 4.3]}}, "in_rev-vdW-DF2": {"bonded": "Ir to 3 Ir; C to 1 Ir (×2)", "bonds_to_the_slab_Å": {"Ir1–Ir(s)": [2.57, 2.72, 2.72], "C16–Ir(s)": [1.96], "C18–Ir(s)": [1.96]}, "own_bonds_Å": {"C2–C6": 1.5, "Ir1–O7": 2.04, "C6–O7": 1.29, "C6–C8": 1.4, "C8–C10": 1.4, "C10–C11": 1.5, "Ir1–O15": 2.03, "C10–O15": 1.29, "Ir1–C16": 2.06, "C16–O17": 1.18, "Ir1–C18": 2.06, "C18–O19": 1.18}, "bader_charge_e": -0.12, "bader_charges_e": {"Ir1": 0.77, "C2": 0.02, "C6": 0.71, "O7": -1.05, "C8": -0.03, "C10": 0.71, "C11": 0.02, "O15": -1.05, "C16": 0.82, "O17": -1.07, "C18": 0.82, "O19": -1.07}, "work_function_eV": {"clean": 5.75, "with_it": 5.12}, "d_band_centre_of_the_bonded_atoms_when_clean_eV": -2.13, "largest_move_of_a_slab_atom_Å": 0.24, "wavenumbers_cm-1": "28 52 58 68 69 74 80 89 94 134 153 162 179 216 227 240 257 278 401 418 431 447 449 486 488 522 526 609 637 680 791 928 941 998 1007 1012 1016 1176 1263 1340 1342 1346 1400 1409 1420 1426 1502 1518 1806 1822 2914 2915 3003 3004 3059 3060 3118", "poses_and_their_eV_above_it_on_the_structures_mesh": [["Ir to 3 Ir; C to 1 Ir (×2)", 0.0], ["Ir to 3 Ir; C to 1 Ir (×3)", 0.14], ["Ir to 3 Ir; C to 1 Ir (×4)", 0.18]], "structure_Å": "Ir1 0.00 0.00 2.23; C2 -1.38 3.70 3.94; H3 -1.39 4.27 3.00; H4 -2.25 3.99 4.54; H5 -0.45 3.96 4.47; C6 -1.39 2.24 3.61; O7 -0.27 1.81 3.12; C8 -2.53 1.46 3.81; H9 -3.41 1.97 4.22; C10 -2.63 0.08 3.61; C11 -3.89 -0.66 3.94; H12 -4.38 -0.95 3.00; H13 -4.59 -0.04 4.53; H14 -3.65 -1.58 4.49; O15 -1.70 -0.67 3.12; C16 0.49 -2.00 2.17; O17 0.73 -2.72 3.08; C18 1.98 0.57 2.17; O19 2.72 0.72 3.08; Ir(s) -1.09 0.63 -0.02; Ir(s) 0.30 -1.82 0.23; Ir(s) 1.73 0.65 0.23"}, "run_times": ["a search for a fragment's poses with the learned potential PET-MAD (169 atoms): 3,458 s on 16 vCPUs (AMD EPYC).", "relaxations with a learned potential, and not DFT (169 atoms): 33 s on one shared H100.", "rev-vdW-DF2 relaxation of a slab, 5 runs (150 to 169 atoms): 177 to 1,579 s each on 16 vCPUs (AMD EPYC).", "a run of the DFT code that needed more memory, 2 runs (150 to 169 atoms): 260 to 401 s each on 16 vCPUs (AMD EPYC).", "rev-vdW-DF2 single point on a slab, with a search for lower electronic states, 2 runs (150 to 169 atoms): 962 to 985 s each on 32 vCPUs (AMD EPYC).", "r²SCAN+rVV10 single point on a slab, with a search for lower electronic states, 2 runs (150 to 169 atoms): 475 to 1,088 s each on 16 vCPUs (AMD EPYC).", "optB88-vdW single point on a slab, with a search for lower electronic states, 2 runs (150 to 169 atoms): 189 to 377 s each on 16 vCPUs (AMD EPYC).", "RPBE single point on a slab, with a search for lower electronic states, 2 runs (150 to 169 atoms): 123 to 275 s each on 16 vCPUs (AMD EPYC).", "rev-vdW-DF2 single point on a slab, with a search for lower electronic states (150 atoms): 111 s on 16 vCPUs (AMD EPYC).", "rev-vdW-DF2 force constants of an adsorbate by finite differences in the DFT code, 4 runs (169 atoms): 1,893 to 2,681 s each on 16 vCPUs (AMD EPYC)."]}